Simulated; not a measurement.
{"formula": "BaMnSb2", "space_group": "I4/mmm", "property": "surface energy and work function", "of": {"face": "(1 0 5)", "terminations": ["Sb, with Mn at 0.82 Å beneath it as cut", "Mn, with BaSb at 0.58 Å beneath it as cut"]}, "method": {"name": "r²SCAN+rVV10 on a slab", "program": "dft", "known_error": "In our r²SCAN tests on four faces of Fe and Ni, work functions were 0.25 to 1.0 eV too low, and Fe's mean surface energy matched measurement; other magnets' are untested."}, "notes": ["The slab was started in the crystal's magnetic order, and no other was tried at the face.", "The surface stress is rough: in our test on one face of a metal, it went from 0.8 to 1.9 N/m with the mesh and the thickness.", "The moments are sizes, for each element's outermost atoms, however deep those lie. Each is within a sphere whose radius is about 0.4 of its atom's shortest bond, so a change in that bond at the face changes the value by that alone.", "The cut breaks 10.9 Ba–Sb (3.56 to 3.59 Å), 2.7 Mn–Mn (3.15 Å), 2.7 Mn–Sb (2.76 Å) and 2.7 Sb–Sb (3.15 Å) bonds per nm², for the two new faces together.", "The slab's two sides differ, so its energy and stress are their means, and any pair of numbers is in the order of the terminations.", "The slab is bare and stoichiometric. A learned potential (PET-OMat) chose its cut and starting positions, from which r²SCAN+rVV10 relaxed it, with its middle held. A reconstruction may have been missed, and no other thickness was tried.", "The values leave out spin–orbit coupling.", "The remaining notes are on the crystal's structure and ground state.", "A real form can lie above another if it is made at high pressure or temperature. DFT can also misrank two forms, as r²SCAN puts rutile above anatase, and hcp Co above bcc.", "r²SCAN+rVV10 can give a metal moments that are too large, or that the real one lacks, and can choose the wrong order."], "caution": "Some of these results are doubtful; see the notes after them.", "structure": {"cell": {"a": 4.45, "c": 24.532}, "sites": [["Ba", "4e", 0, 0, 0.1131], ["Mn", "4d", 0, 0.5, 0.25], ["Sb", "4c", 0, 0.5, 0], ["Sb", "4e", 0, 0, 0.3163]], "relaxed_in": "r²SCAN+rVV10", "starting_structure": "a calculated one from the Materials Project", "slab": {"atoms": 64, "thickness_A": 13.2, "surface_cell": {"a": 4.45, "b": 33.12, "gamma": 90.0}}}, "values": {"mean_surface_energy_J_per_m2": 0.66, "work_function_eV": [3.77, 3.05], "mean_tensile_surface_stress_averaged_over_directions_N_per_m": 0.4, "outer_atoms_move_out_from_slab_middle_A": [{"Sb": -0.06}, {"Mn": -0.3}], "moment_within_spheres_of_topmost_atoms_μB": [{"Mn": 4.23}, {"Mn": 4.24}], "their_moment_within_spheres_in_the_crystal_μB": [{"Mn": 4.16}, {"Mn": 4.16}]}, "ground_state": {"method": "r²SCAN+rVV10", "program": "dft", "energy_above_hull_meV_per_atom": 10, "magnetic_order": "antiferromagnetic"}, "notes_on_the_results": {"notes": ["The final run, on a finer mesh than the relaxation's, leaves forces of up to 0.08 eV/Å, so the moves are rough.", "Another cut of this face gives 0.66 J/m².", "The remaining notes are on the crystal's structure and ground state.", "The crystal lies 10 meV per atom above another structure of this formula, one from our own calculations in space group Imm2.", "The ground state's bands, in r²SCAN+rVV10, touch or overlap only slightly, and that functional can close a real gap."]}, "run_times": {"this_property": ["The learned potential PET-OMat, first guess at the structure, which DFT may not use (16 atoms): 10 s on 4 vCPUs (Intel Xeon).", "The learned potential PET-OMat, screening and relaxations of candidate slabs, 3 runs (at most 96 atoms): from 45 s (1 face) to 5.2 min (12 faces) on 16 vCPUs (AMD EPYC), summing to 8.1 min.", "r²SCAN+rVV10 relaxation in a fixed cell, 5 runs (spin-polarised, cell with vacuum): from 80 s (16 atoms, 81 k-points, 5 steps) to 7.5 min (48 atoms, 18 k-points, 6 steps) on 16 vCPUs, summing to 26 min.", "r²SCAN+rVV10 relaxation in a fixed cell (64 atoms, 18 k-points, spin-polarised, cell with vacuum, 7 steps): 5.0 min on 32 vCPUs (AMD EPYC).", "r²SCAN+rVV10 single point, 10 runs (spin-polarised): from 27 s (16 atoms, 507 k-points) to 27 min (64 atoms, 26 k-points, cell with vacuum) on 16 vCPUs, summing to 54 min.", "Together these used 26 vCPU-hours.", "These runs were for 6 cuts of its faces together."]}}